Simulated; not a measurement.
{"formula": "RbSn2VBr8", "space_group": "P-1", "property": "magnetic ordering temperature, exchange couplings and magnons", "method": {"name": "r²SCAN+U+rVV10 (U = 1 eV on V) fit to collinear orders' energies, with a classical Monte Carlo", "program": "The DFT code and UppASD 6.0.2", "known_error": "On oxides and fluorides with a U it was mostly too low, and came within a quarter of the measured ordering temperature for 7 of 9 in our first test but only 1 of 11 in a second, where it gave 0.1 to 2 times the measured one, and it was far too high for a ferromagnetic iodide."}, "notes": ["These values belong to the calculated collinear order, which may well not be the real one, and another order would have others.", "The couplings are from the energies of collinear orders, with the relaxed crystal held. 14 runs were made, in cells of up to 24 atoms. The k-meshes have 24 to 36 points.", "The Curie–Weiss temperature is much rougher than an ordering temperature, and can have the wrong sign where couplings compete.", "A coupling's neighbours are the number of such pairs that an atom of its first site has, on average.", "With the same couplings, quantum spins S would have mean-field and Curie–Weiss temperatures (S + 1)/S times as large as these classical ones.", "With a U the couplings and magnons may still be too strong. Classical spins order too low, which can hide that in the temperature.", "The values leave out spin–orbit coupling.", "The remaining notes are on the crystal's structure and ground state.", "In our tests on five chlorides and bromides, the gap in r²SCAN with a U was up to 1.5 eV too narrow.", "r²SCAN+U+rVV10 can choose the wrong magnetic order, or give one to a crystal that really has none."], "caution": "The crystal's structure or ground state is in some doubt; see the notes after the results.", "values": {"curie_temperature_K": 2.1, "mean_field_temperature_K": 3.0, "curie_weiss_temperature_K": 3.0, "model_keeps_the_order": true, "magnon_bandwidth_meV": 1.6, "spin_wave_stiffness_meV_Å2": 6.3, "exchange_stiffness_pJ_per_m": 0.01, "mean_spins_with_what_they_induce_μB": {"V": 2.0}, "chief_couplings": [{"pair": "V–V", "distance_Å": 6.73, "neighbours": 2, "J_meV": 0.18}, {"pair": "V–V", "distance_Å": 7.29, "neighbours": 2, "J_meV": 0.15}, {"pair": "V–V", "distance_Å": 8.27, "neighbours": 2, "J_meV": 0.06}]}, "structure": {"cell": {"a": 7.285, "b": 6.731, "c": 8.269, "alpha": 106.44, "beta": 90.39, "gamma": 89.8}, "sites": [["Rb", "1a", 0, 0, 0], ["Sn", "2i", 0.4408, 0.4802, 0.7366], ["V", "1g", 0, 0.5, 0.5], ["Br", "2i", 0.0648, 0.3901, 0.7738], ["Br", "2i", 0.2446, 0.2485, 0.352], ["Br", "2i", 0.2404, 0.7823, 0.5976], ["Br", "2i", 0.5734, 0.2294, 0.9578]], "relaxed_in": "r²SCAN+U+rVV10 (U = 1 eV on V)", "starting_structure": "a calculated one from the Alexandria database"}, "ground_state": {"method": "r²SCAN+U+rVV10", "program": "dft", "energy_above_hull_meV_per_atom": 40, "magnetic_order": "ferromagnetic", "kind_of_order_is_decided_in_this_method": false}, "notes_on_the_results": {"notes": ["They are fitted to E = −Σ J e·e over pairs of unit vectors, so a positive J favours parallel spins. There are 4 couplings, out to 9.1 Å, which take in those of longer bonds. Of the couplings, 1 is too small to tell from none, and taken as none. The fit misses the energies by 0.02 meV per spin, where those energies span 0.80 meV per spin.", "All of one atom's couplings add up to: V +0.79 meV.", "In the model this order is stable against every small turn, so no spiral, canting or other order lies lower.", "The magnons are from linear spin-wave theory without anisotropy. Their stiffness is the geometric mean of three principal values that run from 3.6 to 8.9 meV Å².", "The remaining notes are on the crystal's structure and ground state.", "The crystal's relaxation moved far from the starting structure.", "The magnetic order is undecided, since the lowest states are too close to rank with confidence.", "The gap depends on the order: in r²SCAN+U+rVV10 and on the same k-points, another state, with opposed spins and no net moment, has a gap that is 0.06 eV wider."]}, "run_times": {"this_property": ["r²SCAN+U+rVV10 single point, 14 runs (24 atoms, spin-polarised): from 22 s (24 k-points) to 76 s (36 k-points) on 16 vCPUs (Intel Xeon), summing to 9.2 min.", "UppASD, classical Heisenberg Monte Carlo temperature scan with the model's ground state and spin waves (1 spin and 3 couplings per cell, supercells of some thousands of spins): 14 s on 16 vCPUs (Intel Xeon).", "Together these used 2.5 vCPU-hours."]}}